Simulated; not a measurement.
{"subject": "Diffusion of one Ti adatom at a B step (with a triangular microfacet) of Au(111)", "series": ["Adatoms at a B step (with a triangular microfacet) of Au(111), in which the adatom changes", "Ti adatoms at a B step (with a triangular microfacet) of metals' close-packed faces, in which the substrate's metal changes"], "substrate": "The cell has Au₉₆ and one adatom, in 11.60 × 13.60 Å at 90°, and is 25.6 Å high. It was cut from the fcc crystal (a = 4.101 Å in r²SCAN+rVV10), with close-packed rows along x, and its lowest 48 atoms are held. The slab is the vicinal (3 3 2) face, whose straight steps have no kinks and lie only five or six rows apart. The clean slab was relaxed in each semilocal method, also from one random shake, which found nothing lower by over 0.02 eV. No other reconstruction was tried, whatever the real face does.", "method": {"r²SCAN+rVV10": "Plane-wave PAW in the DFT code, with a cutoff of 450 eV (the middle of a smooth one), 3 × 3 k-points centred on Γ, Gaussian smearing of 0.15 eV extrapolated to zero, and a dipole correction. Spin is collinear, with a free moment. Each site and saddle is converged to 0.03 eV/Å on DFT's own forces, and each saddle's DFT curvature along its path is negative or nearly zero, unless a doubt says otherwise. Forces had an SCF tolerance of 1e-6 eV an atom, which is looser than the default. Each energy had the default, and the program's search for lower electronic states.", "PBEsol": "Converged in the same way at its own lattice constant (-0.4%), with a cutoff of 420 eV. Its points began at r²SCAN+rVV10's, and it had no search of its own for other sites or paths.", "RPBE": "Converged in the same way at its own lattice constant (+2.4%), with a cutoff of 420 eV. r²SCAN+rVV10's points didn't give its barriers, so it had a search of its own, from those paths.", "search": "The learned potential PET-MAD-S v1.6.0 and then PET-OMat-S v1.0.0, corrected to this case's 82 r²SCAN+rVV10 points, proposed the structures. From 19 unlike places it found 6 sites and traced 11 paths between sites, and 1 exchange with one surface atom, of which DFT followed the lowest if it came within about 0.6 eV of the hops. Every energy here is DFT's, but which sites a saddle joins, and the stability of each point in other directions, rest on that corrected potential.", "left_out": "The energies have no zero-point or thermal part, and no spin–orbit coupling. The cell is neutral, and the surface has no defects but those named."}, "known_errors": ["Against 5 measured barriers along steps, r²SCAN+rVV10's median error is 35% (0.27 eV), and against 10 measured Ehrlich–Schwoebel barriers it is 0.15 eV (120% of their mean size), with 0.68 eV the worst. PBEsol's are 39% and 136%, and RPBE's 30% and 98%. Always guessing the median measured value would err by 18% and 0.05 eV (44%), so both miss our marks. It was noticed afterwards that one measured descent probably counts from a trap at the step's brink. Counted so, r²SCAN+rVV10's median error falls to 0.10 eV (85%), which still misses. Real steps have kinks, at which descent can be easier. On flat faces, mostly of metals, r²SCAN+rVV10's barriers have a median error of 26% against 87 measurements, which misses our mark of 20%.", "Against 26 measured adsorption energies of metal atoms, nearly all on metals, r²SCAN+rVV10's median error is 26% (0.53 eV; always guessing the measured median gives 15%), and it binds too strongly in 21. That misses our mark of 10%.", "A harder search from other starts, begun on another potential, was made for 7 random cases of this sort (1 slower one had not ended, and may do worse). It changed none of 27 barriers by over 0.03 eV, and 1 more had a value in only one of the searches. Rearranged structures are only met by chance, and it met one over 0.1 eV below the usual search's lowest in none of those cases.", "In 4 random cases at steps, one more layer with a finer k-mesh and more vacuum changed barriers by a mean of 0.02 eV (4% of their mean size) and at most 0.05 eV, and adsorption energies by a mean of 0.01 eV (1% or less of their mean size) and at most 0.01 eV. It changed one case's Ehrlich–Schwoebel barriers by more, from +0.09 to -0.06 eV by a hop, and from -0.07 to -0.16 by exchange. Wider terraces weren't tried. "], "meanings": "An adsorption energy is from the clean slab and the free atom, and is negative where the atom binds. The terrace's hop runs along the step, between the first and second rows behind the edge's own, though here its highest saddle lies between the second and the third in r²SCAN+rVV10 and PBEsol. A barrier for descending counts from the lowest site at the brink, or from the terrace's if the brink has none. An Ehrlich–Schwoebel barrier is the descent's saddle less that of the terrace's hop. In an exchange the adatom takes the place of an atom of the edge, and pushes it out to the step's foot. Exchange on the terrace and along the foot isn't covered, though on some (100) faces it is the terrace's easier move.", "doubts": ["Some of these results are doubtful; see the notes after them."], "energies_eV": {"barrier for hopping on the terrace": {"PBEsol": 0.124}, "barrier for hopping along the step's foot": {"r²SCAN+rVV10": 0.37, "PBEsol": 0.34}, "barrier for descending by a hop": {"r²SCAN+rVV10": 0.501, "PBEsol": 0.487}, "Ehrlich–Schwoebel barrier, by a hop": {"r²SCAN+rVV10": 0.357, "PBEsol": 0.363}, "adsorption energy at the step's foot": {"r²SCAN+rVV10": -4.77, "PBEsol": -5.509}, "adsorption energy in the rearranged structure": {"r²SCAN+rVV10": -5.185}}, "not_found": ["RPBE has no barrier for hopping along the step's foot, as its search found no stable site or no path for that.", "RPBE has no barrier for descending by a hop, as its search found no stable site or no path for that.", "The barrier for descending by exchange isn't given in r²SCAN+rVV10 and PBEsol. Its saddle lies 0.10 and 0.06 eV above the lowest site, but it begins at another site, and in r²SCAN+rVV10 the lowest way to there that was traced takes about 0.14 eV."], "agreement_between_methods": ["The barrier for hopping along the step's foot spans 0.030 eV among these 2 methods, or 8% of their mean size.", "The adsorption energy at the step's foot spans 0.739 eV among these 2 methods, or 14% of their mean size.", "They agree on the sign of each energy that more than one of them gives."], "rates_per_second": {"about": "At 25, 100, 250 and 400 °C, for crossing one copy of that saddle from the site that its barrier counts from, by transition-state theory with no tunnelling or recrossing. Every method takes r²SCAN+rVV10's prefactors, which treat the adatom alone, on a held slab, as a quantum harmonic oscillator. The prefactors haven't been checked against measurements, and an error of 0.1 eV in a barrier changes a rate 49-fold at 25 °C and 5.6-fold at 400 °C.", "hopping on the terrace": {"prefactor": "3.2e12, 3.2e12, 3.2e12, 3.2e12 (from vibrations of 2.7, 4.7 and 6.1 THz at the site, and 4.3 and 5.7 THz across the saddle)", "note": "The barrier is under 3 kT from 250 °C in PBEsol and RPBE, and from 400 °C in r²SCAN+rVV10. The motion is then no longer by separate hops, and the rate is only a scale.", "r²SCAN+rVV10": "1.2e10, 3.8e10, 1.3e11, 2.7e11", "PBEsol": "2.6e10, 6.8e10, 2.0e11, 3.8e11", "RPBE": "2.7e10, 7.0e10, 2.1e11, 3.8e11", "fastest_over_slowest": "2.2, 1.9, 1.6, 1.4"}, "hopping along the step's foot": {"prefactor": "3.2e12, 3.2e12, 3.2e12, 3.2e12 (assumed to be that for hopping on the terrace, so these rates may be tenfold off or more)", "r²SCAN+rVV10": "1.8e6, 3.2e7, 8.7e8, 5.4e9", "PBEsol": "5.8e6, 8.2e7, 1.7e9, 9.1e9", "fastest_over_slowest": "3.2, 2.5, 1.9, 1.7"}, "descending by a hop": {"prefactor": "2.5e12, 2.5e12, 2.5e12, 2.5e12 (from vibrations of 2.7, 4.7 and 6.1 THz at the site, and 5.4 and 5.8 THz across the saddle)", "r²SCAN+rVV10": "8.5e3, 4.3e5, 3.7e7, 4.4e8", "PBEsol": "1.5e4, 6.6e5, 5.1e7, 5.6e8", "fastest_over_slowest": "1.7, 1.5, 1.4, 1.3"}}, "sites_and_saddles_in_r²SCAN+rVV10": {"terrace site": {"nearest_neighbours_A": "2 Au at 2.56, 2 Au at 2.82", "distance_beyond_the_edge's_row_A": -4.89, "height_over_the_edge's_row_A": 2.05, "most_displaced_atom_of_the_slab": "Au, by 0.32 Å", "adatom's_Bader_charge_e": 1.26, "adatom's_Hirshfeld_moment_muB": 1.78, "cell's_moment_muB": 1.88, "change_in_the_work_function_eV": -0.71, "atoms_around_the_adatom_A": "Ti 0.00 0.00 0.00; Au 1.66 0.38 -1.91; Au -1.66 0.38 -1.91; Au 0.00 2.58 -1.15; Au 0.00 -1.96 -2.03; Au 2.93 -2.06 -2.24; Au -2.94 -2.06 -2.24; Au 2.94 2.76 -1.35; Au -2.94 2.76 -1.35"}, "saddle on the terrace": {"nearest_neighbours_A": "1 Au at 2.54, 1 Au at 2.57, 1 Au at 2.73", "distance_beyond_the_edge's_row_A": -5.78, "height_over_the_edge's_row_A": 2.06, "most_displaced_atom_of_the_slab": "Au, by 0.22 Å", "adatom's_Bader_charge_e": 1.25, "adatom's_Hirshfeld_moment_muB": 1.77, "cell's_moment_muB": 1.91, "change_in_the_work_function_eV": -0.73, "adatom's_rough_share_of_the_motion_along_the_path": 0.7, "atoms_around_the_adatom_A": "Ti 0.00 0.00 0.00; Au -1.14 1.43 -1.76; Au 0.55 -1.25 -2.17; Au 1.91 1.21 -1.53; Au -2.34 -1.10 -1.91; Au 0.47 3.62 -1.18; Au 3.40 -1.14 -2.09"}, "saddle of the descent by a hop": {"energy_over_the_terrace_site_eV": 0.501, "nearest_neighbours_A": "2 Au at 2.51, 1 Au at 2.72", "distance_beyond_the_edge's_row_A": 0.86, "height_over_the_edge's_row_A": 1.55, "most_displaced_atom_of_the_slab": "Au, by 1.12 Å, with its neighbours 1 Ti at 2.72, 2 Au at 2.73, 2 Au at 2.77 Å", "adatom's_Bader_charge_e": 1.2, "adatom's_Hirshfeld_moment_muB": 1.79, "cell's_moment_muB": 1.84, "change_in_the_work_function_eV": -0.81, "adatom's_rough_share_of_the_motion_along_the_path": 0.82, "atoms_around_the_adatom_A": "Ti 0.00 0.00 0.00; Au -1.76 -0.68 -1.65; Au 1.76 -0.68 -1.65; Au 0.00 1.32 -2.37; Au 0.00 -2.90 -1.84; Au -2.97 -3.09 -1.86; Au 2.97 -3.09 -1.86; Au 2.87 1.02 -3.56; Au -2.87 1.02 -3.56"}, "saddle of the descent by exchange, whose barrier isn't given": {"energy_over_the_terrace_site_eV": 0.105, "nearest_neighbours_A": "1 Au at 2.54, 1 Au at 2.59, 1 Au at 2.60", "distance_beyond_the_edge's_row_A": -1.59, "height_over_the_edge's_row_A": 1.99, "most_displaced_atom_of_the_slab": "Au, by 0.20 Å", "adatom's_Bader_charge_e": 1.22, "adatom's_Hirshfeld_moment_muB": 1.78, "cell's_moment_muB": 1.88, "change_in_the_work_function_eV": -0.78, "adatom's_rough_share_of_the_motion_along_the_path": 0.53, "atoms_around_the_adatom_A": "Ti 0.00 0.00 0.00; Au 1.51 -0.57 -1.97; Au -1.68 -0.53 -1.90; Au -0.14 2.04 -1.59; Au -0.11 -2.84 -2.28; Au 2.74 1.88 -1.62; Au -3.02 1.90 -1.65"}, "site at the step's foot": {"nearest_neighbours_A": "1 Au at 2.59, 4 Au at 2.72", "distance_beyond_the_edge's_row_A": 2.41, "height_over_the_edge's_row_A": -0.18, "most_displaced_atom_of_the_slab": "Au, by 0.43 Å", "adatom's_Bader_charge_e": 1.42, "adatom's_Hirshfeld_moment_muB": 1.4, "cell's_moment_muB": 1.59, "change_in_the_work_function_eV": -0.3, "atoms_around_the_adatom_A": "Ti 0.00 0.00 0.00; Au 0.00 -0.94 -2.42; Au -1.45 1.66 -1.60; Au 1.45 1.66 -1.60; Au -1.43 -2.31 -0.14; Au 1.43 -2.31 -0.14; Au -2.89 -0.72 -2.01; Au 2.89 -0.72 -2.00"}, "saddle along the step's foot": {"energy_over_the_terrace_site_eV": -0.545, "nearest_neighbours_A": "1 Au at 2.52, 1 Au at 2.61, 1 Au at 2.69, 1 Au at 2.71, 1 Au at 2.86", "distance_beyond_the_edge's_row_A": 1.81, "height_over_the_edge's_row_A": -0.16, "most_displaced_atom_of_the_slab": "Au, by 1.08 Å, with its neighbours 1 Ti at 2.52, 1 Au at 2.71, 1 Au at 2.75 Å", "adatom's_Bader_charge_e": 1.44, "adatom's_Hirshfeld_moment_muB": 1.4, "cell's_moment_muB": 1.61, "change_in_the_work_function_eV": -0.2, "adatom's_rough_share_of_the_motion_along_the_path": 0.43, "atoms_around_the_adatom_A": "Ti 0.00 0.00 0.00; Au 0.36 -2.37 0.76; Au -1.27 -0.24 -2.27; Au 1.72 -0.24 -2.06; Au 0.27 2.20 -1.55; Au -2.27 -1.74 -0.09; Au 2.99 -1.84 -0.07; Au 0.27 -2.74 -2.55; Au -2.63 2.17 -1.61; Au 3.16 2.20 -1.64"}, "rearranged structure": {"energy_over_the_terrace_site_eV": -1.331, "nearest_neighbours_A": "1 Au at 2.67, 1 Au at 2.71, 1 Au at 2.76, 1 Au at 2.77, 1 Au at 2.81, 1 Au at 2.85, 2 Au at 2.86", "distance_beyond_the_edge's_row_A": 0.08, "height_over_the_edge's_row_A": -0.08, "most_displaced_atom_of_the_slab": "Au, by 2.79 Å, with its neighbours 1 Au at 2.71, 1 Ti at 2.71, 1 Au at 2.77, 1 Au at 2.83, 1 Au at 2.92 Å", "adatom's_Bader_charge_e": 1.53, "adatom's_Hirshfeld_moment_muB": 1.12, "cell's_moment_muB": 1.41, "change_in_the_work_function_eV": -0.09, "atoms_around_the_adatom_A": "Ti 0.00 0.00 0.00; Au 0.07 -1.06 -2.45; Au -1.37 2.28 0.48; Au 1.46 1.57 -1.73; Au -1.39 -2.39 -0.14; Au 1.42 -2.43 -0.10; Au 2.85 -0.08 0.06; Au -1.42 1.38 -2.06; Au -2.86 -0.03 0.18; Au -2.89 -1.08 -2.44; Au 2.94 -1.05 -2.51; Au 0.03 3.99 -1.29"}}, "clean_surface": {"work_function_eV": {"r²SCAN+rVV10": 5.19, "PBEsol": 5.21, "RPBE": 4.96}}, "free_atom": {"moment_muB": {"r²SCAN+rVV10": 4.0, "PBEsol": 4.0, "RPBE": 3.7}, "note": "Each is that method's lowest state, while the real atom has 2 unpaired electrons (by ASE's table)."}, "notes_on_the_results": {"doubts": ["r²SCAN+rVV10 converged on a lower minimum than the one given, which the search's last paths don't include, so it may have missed a lower site.", "The search met a structure in which the atom has gone beneath the surface, or displaced or reacted with its atoms, and which is 0.42 eV lower in r²SCAN+rVV10. So any barriers are those of a metastable adatom, and the barrier to that structure, which isn't given in r²SCAN+rVV10, may be lower."]}, "run_times": ["r²SCAN+rVV10 relaxation of a bulk metal in the DFT code (1 atoms): 8 s on 8 vCPUs (AMD EPYC).", "r²SCAN+rVV10 relaxation of a clean slab (96 atoms): 1,033 s on 16 vCPUs (Intel Xeon).", "search for sites and paths on the learned potential PET-MAD-S v1.6.0 (97 atoms): 544 s on 8 vCPUs (Intel Xeon).", "r²SCAN+rVV10 single points that steer the search in the DFT code, 14 runs (97 atoms): 22 to 58 s each on one H100.", "search for sites and paths on the learned potential PET-OMat-S v1.0.0, corrected to the DFT points so far, 11 runs (97 atoms): 166 to 1,558 s each on 8 vCPUs (AMD EPYC, Intel Xeon).", "r²SCAN+rVV10 points that settle a minimum, and its search for lower states, in the DFT code, 6 runs (97 atoms): 48 to 86 s each on one H100.", "r²SCAN+rVV10 points that settle a saddle, and its search for lower states, in the DFT code, 9 runs (97 atoms): 54 to 263 s each on one H100.", "r²SCAN+rVV10 single point of a clean slab, with the search for lower states, in the DFT code (96 atoms): 1,670 s on 16 vCPUs (Intel Xeon).", "r²SCAN+rVV10 states of a free atom in the DFT code (1 atoms): 146 s on 8 vCPUs (AMD EPYC).", "r²SCAN+rVV10 single points for the adatom's vibrations in the DFT code, 3 runs (97 atoms): 88 to 144 s each on one H100.", "PBEsol relaxation of a bulk metal in the DFT code (1 atoms): 7 s on 8 vCPUs (AMD EPYC).", "PBEsol relaxation of a clean slab, 2 runs (96 atoms): 101 to 1,015 s each on 16 vCPUs (Intel Xeon, Intel Xeon 6975P-C).", "PBEsol single point of a clean slab, with the search for lower states, in the DFT code (96 atoms): 1,478 s on 16 vCPUs (Intel Xeon).", "PBEsol states of a free atom in the DFT code (1 atoms): 24 s on 8 vCPUs (AMD EPYC).", "PBEsol points that settle a minimum, and its search for lower states, in the DFT code, 2 runs (97 atoms): 44 to 46 s each on one H100.", "PBEsol points that settle a saddle, and its search for lower states, in the DFT code, 5 runs (97 atoms): 48 to 79 s each on one H100.", "RPBE relaxation of a bulk metal in the DFT code (1 atoms): 7 s on 8 vCPUs (AMD EPYC).", "RPBE relaxation of a clean slab, 2 runs (96 atoms): 78 to 1,030 s each on 16 vCPUs (AMD EPYC, Intel Xeon Platinum 8488C).", "RPBE single point of a clean slab, with the search for lower states, in the DFT code (96 atoms): 596 s on 16 vCPUs (Intel Xeon).", "RPBE states of a free atom in the DFT code (1 atoms): 65 s on 8 vCPUs (AMD EPYC).", "RPBE points that settle a minimum, and its search for lower states, in the DFT code, 3 runs (97 atoms): 37 to 86 s each on one H100.", "RPBE points that settle a saddle, and its search for lower states, in the DFT code, 7 runs (97 atoms): 50 to 302 s each on one H100.", "RPBE single points that steer the search in the DFT code, 4 runs (97 atoms): 15 to 25 s each on one H100."]}